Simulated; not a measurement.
{"formula": "Ca2AtBr3", "space_group": "R-3m", "property": "effective masses", "method": {"name": "r²SCAN+rVV10 without spin–orbit coupling or phonons, as the bare bands' conductivity masses, averaged over each edge's carriers at 300 K", "program": "The DFT code and BoltzTraP2 26.3.1", "known_error": "Without spin–orbit coupling, masses in compounds of Tl, Pb, Bi, Po or At can be far off, and in our tests on two lead chalcogenides were about four times the measured ones or more."}, "notes": ["A carrier's mass is the harmonic mean over directions.", "The distance to the next band is the least at one k-point, among the states within 0.1 eV of the edge.", "Spin–orbit coupling on its heavy atoms can change the masses markedly.", "The remaining notes are on the crystal's structure and ground state.", "Nearly all the compounds of At from which the hull is built are copies of like elements' compounds, so a missing competing phase is likelier than usual.", "Spin–orbit coupling, left out unless a result names it, is strong in At. In our r²SCAN tests it raised four astatides' formation energies by 0.2 eV per At atom, lowered KAtF₄'s by as much, and narrowed the astatides' gaps by up to 0.9 eV.", "The gap of a halide in r²SCAN+rVV10 is typically 25 to 35% too narrow, by our tests.", "With spin–orbit coupling a gap in r²SCAN+rVV10 is usually too narrow, so it needn't be nearer the real one than the gap without."], "structure": {"cell": {"a": 8.592, "c": 20.07}, "sites": [["Ca", "3a", 0, 0, 0], ["Ca", "9e", 0.5, 0, 0], ["At", "6c", 0, 0, 0.2331], ["Br", "18h", 0.1649, 0.8351, 0.5913]], "relaxed_in": "r²SCAN+rVV10", "starting_structure": "a guess, made by putting other elements into another crystal's structure, with its cell estimated from like compounds, by learned potentials and a fit to DFT's volumes"}, "values": {"electron_mass_mₑ": 0.66, "electron_masses_by_direction_mₑ": {"in the ab plane": 0.68, "along c": 0.62}, "electron_density_of_states_mass_mₑ": 0.63, "effective_density_of_conduction_states_at_300_K_per_cm3": 1.2e+19, "conduction_bottom_at": "Γ", "distance_to_the_next_conduction_band_eV": 0.24, "hole_mass_mₑ": 1.4, "hole_masses_by_direction_mₑ": {"in the ab plane": 2.1, "along c": 0.8}, "hole_density_of_states_mass_mₑ": 1.4, "effective_density_of_valence_states_at_300_K_per_cm3": 4.2e+19, "valence_top_at": "Γ", "distance_to_the_next_valence_band_eV": 0.02}, "ground_state": {"method": "r²SCAN+rVV10", "program": "dft", "energy_above_hull_meV_per_atom": 10, "magnetic_order": "none"}, "run_times": {"this_property": ["r²SCAN+rVV10 single point with band energies, 2 runs (12 atoms, 3×3×3 k-mesh): 50 s (bands at 21 k-points) and 57 s (bands at 19 k-points) on 4 vCPUs (Intel Xeon).", "r²SCAN+rVV10 single point with band energies, 4 runs (12 atoms, 3×3×3 k-mesh): from 18 s (bands at 115 k-points) to 50 s (bands at 320 k-points) on 16 vCPUs, summing to 1.9 min.", "BoltzTraP2, band interpolation and Boltzmann transport (12 atoms, 9 bands, 265 irreducible k-points): 8 s on 4 vCPUs (Intel Xeon).", "Together these used 38 vCPU-minutes."]}}